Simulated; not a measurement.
{"formula": "AuSn4As3", "space_group": "R3m", "property": "Mössbauer parameters", "of": {"nucleus": "119Sn"}, "method": {"name": "r²SCAN+rVV10", "program": "dft", "known_error": "In our tests its isomer shifts missed 27 measured ones by 0.12 mm/s on average, and its splittings were typically a quarter off, and too large for tin(II)."}, "notes": ["The parameters are for atoms at rest. Velocities are for the γ ray of 23.87 keV. The splitting has the sign of eQVzz, for the excited level's tabulated quadrupole moment Q of −132 mb (Stone, IAEA, INDC(NDS)-0833, 2021). A site's number counts its element's sites in the structure's order.", "The isomer shift is against CaSnO₃ or SnO₂, from the density at the nucleus by a straight line that is fitted to the measured shifts of 27 sites. How well it ranks similar crystals hasn't been tested.", "Spin–orbit coupling is left out, which can move the gradients at and beside Au and Sn. In our tests it moved some heavy elements' by next to nothing, and Bi's in Bi₂Se₃ by over half."], "structure": {"cell": {"a": 4.068, "c": 50.571}, "sites": [["Au", "3a", 0, 0, 0], ["Sn", "3a", 0, 0, 0.0525], ["Sn", "3a", 0, 0, 0.3083], ["Sn", "3a", 0, 0, 0.5634], ["Sn", "3a", 0, 0, 0.7978], ["As", "3a", 0, 0, 0.2563], ["As", "3a", 0, 0, 0.4884], ["As", "3a", 0, 0, 0.7447]], "relaxed_in": "r²SCAN+rVV10", "starting_structure": "a calculated one from the Alexandria database"}, "values": {"sites": {"Sn1": {"isomer_shift_mm_per_s": 2.24, "quadrupole_splitting_mm_per_s": 1.34, "Vzz_1e21_V_per_m2": -16.2, "asymmetry": 0, "Vzz_axis": "along c (towards a neighbouring Au)"}, "Sn2": {"isomer_shift_mm_per_s": 2.29, "quadrupole_splitting_mm_per_s": 0.38, "Vzz_1e21_V_per_m2": -4.56, "asymmetry": 0, "Vzz_axis": "along c (towards a neighbouring As)"}, "Sn3": {"isomer_shift_mm_per_s": 2.81, "quadrupole_splitting_mm_per_s": 0.82, "Vzz_1e21_V_per_m2": -9.9, "asymmetry": 0, "Vzz_axis": "along c"}, "Sn4": {"isomer_shift_mm_per_s": 1.97, "quadrupole_splitting_mm_per_s": -0.38, "Vzz_1e21_V_per_m2": 4.57, "asymmetry": 0, "Vzz_axis": "along c (towards a neighbouring As)"}}, "mean_isomer_shift_mm_per_s": 2.33}, "ground_state": {"method": "r²SCAN+rVV10", "program": "dft", "energy_above_hull_meV_per_atom": 107, "magnetic_order": "none"}, "notes_on_the_results": {"notes": ["By Löwdin's projections, Sn1's valence shell holds 1.55 s and 2.37 p electrons, of which the p orbital along the axis of Vzz holds 0.97 electrons, and the two across it 0.70 each on average; Sn3's valence shell holds 1.69 s and 2.14 p electrons, of which the p orbital along the axis of Vzz holds 0.87 electrons, and the two across it 0.63 each on average; Sn4's valence shell holds 1.38 s and 2.26 p electrons, of which the p orbital along the axis of Vzz holds 0.74 electrons, and the two across it 0.76 each on average. These counts move charge from anions to cations, so they compare only between sites with like neighbours, and to about 0.03 electron. In our tests such counts followed large changes of a gradient, but not always those of about 10%. In a few test crystals an s electron was worth about +3.6 mm/s of shift, and a p electron −0.4."]}, "run_times": {"this_property": ["r²SCAN+rVV10 single point with electric field gradients, 2 runs (8 atoms): 21 s (1,024 k-points) and 27 s (1,600 k-points) on 16 vCPUs (AMD EPYC).", "r²SCAN+rVV10 single point (8 atoms, 400 k-points): 42 s on 4 vCPUs (AMD EPYC).", "Together these used 16 vCPU-minutes."]}}